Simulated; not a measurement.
{"property": "adsorption energy", "adsorbate": "SiH3(NEt2)", "adsorbate_name": "(diethylamino)silane", "adsorbate_formula": "C4H13NSi", "surface": "a free monolayer of MoS₂", "series": ["Adsorption of the monoaminosilanes on a free monolayer of MoS₂, changing the amino group"], "definition": "The energy of the slab with one adsorbate, less those of the relaxed clean slab and the free adsorbate, so that a negative one means binding. It has no zero-point, thermal or spin–orbit term.", "method": "Plane-wave PAW DFT, with a dipole correction and Gaussian smearing of 0.01 eV, extrapolated to none. r²SCAN+rVV10 relaxed the slabs at a cutoff of 570 eV with a shifted 2×2 mesh. rev-vdW-DF2, RPBE-D3, HSE06-D3 and ωB97M-V are self-consistent single points on those structures, at 510 eV (570 for ωB97M-V). D3 is the dftd3 library's, with zero damping for RPBE and Becke–Johnson damping for HSE06. The free adsorbate is in a box, at Γ, relaxed from a conformer that the learned potential OrbMol chose. The DFT code's cutoffs are the middle of a smooth edge, and its single points have its search for lower electronic states. The slab's runs have no spin, and that with the adsorbate was tested for a magnetic state.", "slab": "The sheet has the bulk crystal's lattice, and one atom is held so that it can't drift. Its cell has 32 S and 16 Mo, and one adsorbate on one side, which is 0.72 per nm².", "search": "The learned potential PET-MAD with D3 and another learned potential proposed poses from 240 starts and 48 further moves. DFT took a few steps in 10 trials, and went on to relax 4. The search was for the whole molecule, and didn't look for its reactions, whose products may lie much lower. Starts were put in contact, so a barrier may lie between the gas and a structure here.", "known_errors": "Against 9 measured energies of hydrocarbons, N₂ and CO on graphite or graphene, r²SCAN+rVV10 passed our check. It missed them by 0.01 eV on average (3% of their mean), and changes between like cases by 0.02 eV (7%). The other methods' errors in the energies were 6% in rev-vdW-DF2 and 6% in RPBE-D3. None of those adsorbates had Si, so this case counts as unchecked. In 76 adsorptions of molecules on silicon and, less often, its oxide and nitride, mostly weak ones, the mean differences from our values corrected to CCSD(T) were 8% (0.05 eV) for r²SCAN+rVV10, 10% for rev-vdW-DF2, 12% for ωB97M-V, 15% for RPBE-D3 and 17% for HSE06-D3. In 70 random cases, two searches that were at least as thorough as this one differed by over 0.05 eV in five (by up to 1.2 eV, or about 50%), and in a sixth only one of them found a minimum with the molecule whole. So a lower structure is missed in a few per cent or more. In 25 cases, 1.3 to 2 times the area moved the energy by 0.02 eV on average (1%), and 0.19 at most. In 27 cases on nine crystalline faces, a slab half as thick again moved it by 0.01 eV on average (1%) and 0.08 at most, but on rutile TiO₂(110) the thickness moved it by up to 0.3 eV (12%).", "adsorption_energy_eV": {"r²SCAN+rVV10": -0.51, "rev-vdW-DF2": -0.5, "RPBE-D3": -0.55, "HSE06-D3": -0.72, "ωB97M-V": -0.63}, "agreement": "The 5 functionals agree on the sign. They span 0.22 eV, or 43% of r²SCAN+rVV10's value.", "log10_of_the_desorption_rate_per_s": {"about": "Only an estimate, which takes the binding energy for the barrier. Its prefactor of 1e16 per second is assumed, and could be off by two or three powers of ten. Each 0.1 eV of error in the energy is about another, and r²SCAN+rVV10 mostly binds too strongly, so the true rate is probably higher, and may lie outside the range. A reaction may come first.", "150 °C": {"r²SCAN+rVV10": 10, "range_over_the_functionals": [7, 10]}, "300 °C": {"r²SCAN+rVV10": 12, "range_over_the_functionals": [10, 12]}}, "in_r²SCAN+rVV10": {"geometry": {"about": "A bond here is a distance within 0.4 Å of the sum of two covalent radii, or 0.3 Å with H.", "binding": "No atom of it is within bonding distance of the surface, and it has no ordinary hydrogen bond.", "pair_that_comes_nearest_to_a_bond_ang": {"adsorbate H to surface S": 2.88}, "height_of_its_lowest_N_over_the_outermost_S_ang": 3.15, "its_most_changed_bonds_free_and_adsorbed_ang": {"Si–N": [[1.716, 1.729]], "Si–H": [[1.496, 1.484], [1.484, 1.495], [1.484, 1.484]]}, "largest_move_in_the_slab_but_for_H_ang": {"S": 0.01}, "shortest_distance_to_its_periodic_images_ang": 6.73}, "parts_of_the_energy_eV": {"straining_the_slab": 0.0, "straining_the_adsorbate": 0.03, "joining_the_two_in_those_shapes": -0.54}, "rVV10's_term_within_the_whole_eV": -0.39, "bader_charges_e": {"net_on_the_adsorbate's_atoms": 0.01}, "dipole_of_the_free_adsorbate_debye": 1.23, "shift_of_the_vacuum_level_on_adsorption_eV": -0.16, "structure": {"about": "In Å, from the slab's nearest atom, with z along the outward normal.", "cell_ang": [[12.693, 0.0, 0.0], [-6.346, 10.992, 0.0], [0.0, 0.0, 24.0]], "adsorbate": ["Si 0.37 1.53 3.56", "H -0.79 0.93 2.85", "H 0.56 2.94 3.13", "H 0.03 1.53 5.01", "C 3.61 1.82 4.59", "C 3.08 1.50 3.20", "N 1.85 0.71 3.16", "C 2.06 -0.70 3.47", "C 0.79 -1.52 3.44", "H 4.54 2.38 4.53", "H 3.80 0.92 5.17", "H 2.88 2.43 5.15", "H 2.92 2.43 2.65", "H 3.85 0.94 2.64", "H 2.54 -0.82 4.46", "H 2.77 -1.10 2.73", "H 0.28 -1.44 2.48", "H 1.03 -2.58 3.61", "H 0.09 -1.22 4.22"], "nearest_atoms_of_the_slab": ["S 0.00 0.00 0.00", "S 3.16 0.00 0.00", "S 1.58 2.74 0.00", "S 1.58 -2.75 0.01", "S 4.76 2.75 0.01", "S -1.59 -2.75 0.01", "S -1.59 2.74 0.01", "S 6.34 0.00 0.01", "S 4.75 -2.75 0.01", "S -3.17 0.00 0.01"]}}, "orbital_levels_from_the_vacuum_eV": {"about": "A thin slab's edges differ from a thick crystal's, and may be those of either face. An empty level within 1.2 eV of the vacuum is left out.", "r²SCAN+rVV10": {"clean_slab_over_the_whole_zone": {"highest_filled": -6.16, "lowest_empty": -4.4}, "free_adsorbate": {"highest_filled": -5.28}, "clean_slab_on_the_mesh": {"highest_filled": -6.19, "lowest_empty": -4.34}, "with_the_adsorbate_on_the_mesh": {"highest_filled": -5.41, "lowest_empty": -4.18, "shares_of_those_on_the_adsorbate": [0.98, 0.0]}}, "HSE06": {"clean_slab_over_the_whole_zone": {"highest_filled": -6.38, "lowest_empty": -4.23}, "free_adsorbate": {"highest_filled": -5.97}, "clean_slab_on_the_mesh": {"highest_filled": -6.44, "lowest_empty": -4.16}, "with_the_adsorbate_on_the_mesh": {"highest_filled": -6.03, "lowest_empty": -4.04, "shares_of_those_on_the_adsorbate": [0.98, 0.0]}}}, "runs_below": "They are those on the slab with its adsorbate, and any that ran out of memory. The references' had like inputs, and are left out with their warnings. The first steps were stopped after six on purpose, which the DFT code can call a failure.", "run_times": ["relaxations with a learned potential, and not DFT (67 atoms): 17 s on one shared H100.", "search for poses with the learned potential PET-MAD-S 1.6.0 and D3 (67 atoms): 659 s on 16 vCPUs (Intel Xeon).", "r²SCAN+rVV10 first steps from several poses in the DFT code, 3 runs (67 atoms): 430 to 472 s each on 8 vCPUs (AMD EPYC, Intel Xeon).", "r²SCAN+rVV10 relaxation, 3 runs (67 atoms): 55 to 190 s each on 8 vCPUs (AMD EPYC).", "r²SCAN+rVV10 single point, 2 runs (67 atoms): 563 to 573 s each on 8 vCPUs (AMD EPYC).", "rev-vdW-DF2 and RPBE single points (67 atoms): 128 s on 8 vCPUs (Intel Xeon).", "HSE06 single point (67 atoms): 1,121 s on 8 vCPUs (Intel Xeon).", "run in the DFT code that needed more memory: 1,099 s on 8 vCPUs (AMD EPYC).", "ωB97M-V single point (67 atoms): 2,151 s on 16 vCPUs (Intel Xeon)."]}